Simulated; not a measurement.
{"formula": "BaPdSnSb", "space_group": "Cmcm", "property": "Bader charges", "method": {"name": "r²SCAN+rVV10, with Bader's analysis of the density", "program": "our DFT code", "known_error": "In our tests on over 100 crystals, our DFT code's and VASP's mean charges of an element differed by 0.01 e in the median, and by about 0.3 e at most, in perchlorates, where our DFT code's match a calculation with all the electrons."}, "notes": ["A Bader charge is not an oxidation state: in a salt it's usually smaller, and in an alloy it also counts how the atoms share the space.", "Our own script averages the atoms' charges, and gives any maximum of the density on a bond between two like atoms of a non-metal or metalloid to those atoms.", "Electrons between the atoms, as in an electride, count as an atom's unless the density has a maximum there.", "The values leave out spin–orbit coupling."], "structure": {"cell": {"a": 4.819, "b": 19.092, "c": 4.816}, "sites": [["Ba", "4c", 0, 0.1048, 0.25], ["Pd", "4c", 0, 0.3166, 0.25], ["Sn", "4c", 0, 0.749, 0.25], ["Sb", "4c", 0, 0.4549, 0.25]], "relaxed_in": "r²SCAN+rVV10", "starting_structure": "a calculated one from the Open Quantum Materials Database"}, "values": {"mean_charges_e": {"Ba": 1.27, "Pd": -0.85, "Sn": 0.18, "Sb": -0.59}, "mean_basin_volumes_Å3": {"Ba": 27.4, "Pd": 23.7, "Sn": 24.6, "Sb": 35.1}}, "ground_state": {"method": "r²SCAN+rVV10", "program": "our DFT code", "energy_above_hull_meV_per_atom": 12, "magnetic_order": "none"}, "run_times": {"this_property": ["Our DFT code, r²SCAN+rVV10 single point with Bader charges (8 atoms, 400 k-points): 37 s on 4 vCPUs (AMD EPYC)."]}}